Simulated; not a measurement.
{"formula": "CrTe2", "space_group": "P-3m1", "property": "relaxed structure and ground state", "method": {"name": "r²SCANh", "program": "dft", "in_general": "The crystal is relaxed with density functional theory in a plane-wave PAW code, using r²SCANh, a hybrid of r²SCAN with a tenth of exact exchange, with spin. DFT starts from a learned potential's guess (PET-MAD or PET-OMat) where that lies near the starting structure, and from the starting structure too where the guess goes far. A few collinear magnetic orders are tried wherever a moment survives, and the relaxation keeps the starting symmetry unless such an order lowers it. All this is at 0 K, for perfectly ordered crystals, without zero-point energy, spin–orbit coupling, a Hubbard U or long-range dispersion forces. Here r²SCAN relaxes each crystal first and searches its magnetic orders. r²SCANh then relaxes it again on a coarser k-mesh, and its energy is corrected to the usual mesh by the change that r²SCAN shows between the two. That leaves an error of about 2 meV per atom in an insulator, and up to 20 in a metal. Where both functionals give a crystal no moments and a gap of over 0.15 eV, and r²SCAN shows that the coarser mesh displaces its structure, that is corrected in the same way."}, "notes": ["r²SCANh began from r²SCAN's result, and ran on a coarser k-mesh. Its energy is corrected to the usual mesh by the change that r²SCAN shows between the two, which in a metal leaves it uncertain by 5 to 20 meV per atom."], "values": {"volume_Å3_per_atom": 26.88, "density_g_per_cm3": 6.33, "formation_energy_eV_per_atom": -0.388, "band_gap_eV": 0.0, "magnetic_order": "antiferromagnetic", "net_spin_moment_μB_per_formula_unit": 0.0, "largest_atomic_spin_moment_μB": 3.22}, "structure": {"cell": {"a": 3.893, "c": 6.144}, "sites": [["Cr", "1a", 0, 0, 0], ["Te", "2d", "1/3", "2/3", 0.2485]], "relaxed_in": "r²SCANh", "starting_structure": "a calculated one from the Materials Project", "before_relaxation": {"space_group": "P-3m1", "cell": {"a": 3.863, "c": 6.2}, "sites": [["Cr", "1a", 0, 0, 0], ["Te", "2d", "1/3", "2/3", 0.2479]]}}, "notes_on_the_results": {"notes": ["Relaxed CrTe₂: space group P-3m1, 3 atoms in the primitive cell, 26.88 Å³ per atom, 6.33 g/cm³", "Neighbours: Cr has 6 Te at 2.72 Å [CrTe₆ octahedron]. Te has 3 Cr at 2.72 Å. The shortest Cr–Cr distance is 3.89 Å.", "The strongest bonds, judged by their lengths, form layers, and the shortest contact between those is Te–Te at 3.82 Å.", "Formation energy: −0.388 eV per atom, from antiferromagnetic bcc Cr (space group Im-3m) and trigonal Te (space group P3_121).", "Magnetism: undecided, since r²SCANh can't rank its best parallel and opposed orders. The results here are for the one that is antiferromagnetic, with no net moment. Spins are parallel out to 3.89 Å, and opposed in all of the Cr–Cr pairs at 6.14 Å and in none at 6.74 Å. The spins form alternating (001) layers, 6.1 Å apart. The moments within atomic spheres, whose radii are about 0.4 of each atom's shortest bond and so grow with it, are Cr ±3.22, Te ±0.23 μB. r²SCAN searched the magnetic orders from eight collinear starts, and its best with opposed spins was then relaxed in r²SCANh, as were parallel spins. In r²SCANh it lies 6.5 meV per Cr below them, give or take 60 on these k-meshes, which is too little to rank them. The order that can't be ranked against this one has a net moment. In r²SCAN itself, the best order with opposed spins lies 1.9 meV per Cr above parallel spins.", "r²SCAN had relaxed the crystal to 26.86 Å³ per atom.", "Band gap (r²SCANh): none, so it is a metal. The run keeps the crystal's symmetry, so it would miss a gap that needs orbitals or charges to order."]}, "run_times": {"this_calculation": ["r²SCAN single point, 11 runs: from 4 s (3 atoms, 144 k-points, spin-polarised) to 31 s (3 atoms, 3,179 k-points, spin-polarised) on 4 vCPUs, summing to 2.0 min.", "r²SCAN single point, 3 runs (12 atoms, 144 k-points, spin-polarised, light settings): 7 to 10 s each on 16 vCPUs, summing to 25 s.", "r²SCAN relaxation (3 atoms, 576 k-points, spin-polarised, 7 steps): 18 s on 4 vCPUs (AMD EPYC).", "r²SCAN relaxation, 4 runs (spin-polarised): from 6 s (6 atoms, 300 k-points, 7 steps) to 29 s (6 atoms, 1,734 k-points, 6 steps) on 16 vCPUs (AMD EPYC), summing to 73 s.", "r²SCAN+U single point, 19 runs (spin-polarised): from 3 s (3 atoms, 144 k-points) to 18 s (3 atoms, 3,179 k-points) on 4 vCPUs (AMD EPYC), summing to 2.0 min.", "r²SCAN+U single point, 2 runs (12 atoms, 144 k-points, spin-polarised, light settings): 7 to 14 s each on 16 vCPUs (AMD EPYC).", "r²SCAN+U search for the lowest filling of the orbitals, 2 runs (36 k-points, spin-polarised, light settings): 3 s (6 atoms) and 10 s (3 atoms) on 4 vCPUs (AMD EPYC).", "r²SCANh single point, 4 runs (spin-polarised): from 77 s (3 atoms, 384 k-points) to 2.0 min (6 atoms, 192 k-points) on 16 vCPUs (AMD EPYC), summing to 6.5 min.", "PBEsol+U single point, 12 runs (36 k-points, spin-polarised): from 3 s (3 atoms) to 9 s (6 atoms) on 4 vCPUs, summing to 54 s.", "PBEsol+U search for the lowest filling of the orbitals, 2 runs (36 k-points, spin-polarised, light settings): 4 s (6 atoms) and 9 s (3 atoms) on 4 vCPUs.", "r²SCANh relaxation, 2 runs (spin-polarised): 3.1 min (3 atoms, 384 k-points, 4 steps) and 5.4 min (6 atoms, 192 k-points, 5 steps) on 16 vCPUs (AMD EPYC).", "Together these used 4.9 vCPU-hours."]}}